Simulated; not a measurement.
{"material": "amorphous Si₀.₈Y₀.₂O₁.₃₈N₀.₃₅ on GaN", "family": "amorphous insulators on GaN and silicon carbide", "design": {"channel": "GaN", "host": "Si", "guest": "Y", "share": 0.2, "nitrogen": 0.2}, "what": "one periodic stack of amorphous Si₀.₈Y₀.₂O₁.₃₈N₀.₃₅ and GaN(0001), with two interfaces", "formula": "Ga120Y9H18N137O69Si36", "method": "Quenched from the melt with the learned potential PET-MAD, and partly relaxed in r²SCAN with the channel's inner planes held. The barriers use this stack's line-up, HSE06 edges for the channel, and dielectric-dependent PBE0 edges for the vibrating glass. The channel is two mirrored halves, whose backs are capped with hydrogen and face each other across a gap.", "check_against_measurements": {"summary": "Barriers for holes were compared with 18 photoemission values from three groups, mostly of simple oxides on GaN. A change of insulator within one group's values was 0.63 eV off, against 1.03 eV for predicting no change, but among the metal oxides alone it was hardly better than predicting no change. Barriers for electrons failed the same check (1.6 eV off, no better than no change), and oxynitrides, the interface's own dipole and the other properties are unchecked.", "properties": {"barrier for holes": {"bar": "missed, with an error in a change of 0.63 eV, where 0.5 was allowed and predicting no change gives 1.03", "least_change_taken_as_resolved": "0.65 eV"}}, "failed": {"barrier for electrons": "an error in a change of 1.63 eV, against a bar of 0.50 and 1.60 for predicting no change"}}, "known_limit": "Against 12 measured cases on GaN and SiC, ten of this method's conduction edges were within about 0.8 eV, as often high as low. MgO's was about 3 eV too low, and that of an oxide of Al and Ti 1.5 eV too high. So a change in the barrier for electrons between insulators was no better than predicting none.", "caveats": ["By our own rule, a cell is partly crystallised if its cations' strongest Bragg peak is over half a perfect crystal's. Glassy ones have 0.15 to 0.4 of it, and some lie between.", "The hybrid's gaps of these glasses can miss those of real films by about 2 eV either way. Silica's is 9.9 eV against a measured 8.9 (Afanas'ev and Stesmans, 2000), and MgO's barriers on GaN are 2.3 eV for holes and 0.1 for electrons, against a measured 1.2 and 2.8 (Supardan and colleagues, 2019)."], "against_photoemission": "This very pair wasn't compared. In the check's SiO₂ on GaN, the barrier for holes is within 0.1 eV of the median of 2 series of measurements (whose values span 1.2 eV). Nitrogen moves the valence edge, and this design may miss by another amount.", "quench_ps": 13.8, "partly_crystallised": false, "strongest_bragg_peak_of_the_cations": 0.162, "barriers_ev": {"electrons": 3.743, "holes": -0.142}, "r2scan_gap_at_one_k_point_ev": 0.489, "largest_force_left_ev_angstrom": 0.104, "structure_from_learned_potential": {"lattice_angstrom": [[9.567, 5.524, 0.0], [-9.567, 5.524, 0.0], [0.0, 0.0, 47.527]], "sites_fractional": [["Ga", 0.9894, 0.5011, 0.5902], ["Ga", 0.1652, 0.8349, 0.5879], ["Ga", 0.9961, 0.994, 0.5904], ["Ga", 0.1583, 0.3275, 0.5894], ["Ga", 0.3325, 0.6628, 0.5902], ["Ga", 0.33, 0.1638, 0.5904], ["Ga", 0.4996, 0.498, 0.5871], ["Ga", 0.6599, 0.83, 0.5939], ["Ga", 0.4955, 0.9982, 0.5889], ["Ga", 0.6619, 0.3318, 0.5908], ["Ga", 0.8266, 0.6717, 0.589], ["Ga", 0.827, 0.1626, 0.5919], ["N", 0.165, 0.6639, 0.5777], ["N", 0.3317, 0.9996, 0.5752], ["N", 0.1637, 0.1648, 0.5769], ["N", 0.3271, 0.494, 0.5771], ["N", 0.4965, 0.8302, 0.5775], ["N", 0.496, 0.3283, 0.5763], ["N", 0.6606, 0.6711, 0.5757], ["N", 0.8261, 0.9949, 0.5784], ["N", 0.6649, 0.1651, 0.5775], ["N", 0.8249, 0.5009, 0.5767], ["N", 0.9998, 0.834, 0.5753], ["N", 0.992, 0.3327, 0.5776], ["Ga", 0.1667, 0.6662, 0.5358], ["Ga", 0.3333, 0.0004, 0.5349], ["Ga", 0.1666, 0.1661, 0.5358], ["Ga", 0.3322, 0.499, 0.5355], ["Ga", 0.5005, 0.8328, 0.536], ["Ga", 0.4996, 0.3318, 0.5354], ["Ga", 0.6667, 0.6687, 0.5352], ["Ga", 0.8317, 0.9986, 0.5366], ["Ga", 0.6671, 0.1667, 0.536], ["Ga", 0.8319, 0.5001, 0.5357], ["Ga", 0.0001, 0.834, 0.5349], ["Ga", 0.9983, 0.3329, 0.536], ["N", 0.0, 0.5, 0.5222], ["N", 0.1667, 0.8333, 0.5222], ["N", 0.0, 0.0, 0.5222], ["N", 0.1667, 0.3333, 0.5222], ["N", 0.3333, 0.6667, 0.5222], ["N", 0.3333, 0.1667, 0.5222], ["N", 0.5, 0.5, 0.5222], ["N", 0.6667, 0.8333, 0.5222], ["N", 0.5, 0.0, 0.5222], ["N", 0.6667, 0.3333, 0.5222], ["N", 0.8333, 0.6667, 0.5222], ["N", 0.8333, 0.1667, 0.5222], ["Ga", 0.0, 0.5, 0.4811], ["Ga", 0.1667, 0.8333, 0.4811], ["Ga", 0.0, 0.0, 0.4811], ["Ga", 0.1667, 0.3333, 0.4811], ["Ga", 0.3333, 0.6667, 0.4811], ["Ga", 0.3333, 0.1667, 0.4811], ["Ga", 0.5, 0.5, 0.4811], ["Ga", 0.6667, 0.8333, 0.4811], ["Ga", 0.5, 0.0, 0.4811], ["Ga", 0.6667, 0.3333, 0.4811], ["Ga", 0.8333, 0.6667, 0.4811], ["Ga", 0.8333, 0.1667, 0.4811], ["N", 0.1667, 0.6667, 0.4676], ["N", 0.3333, 1.0, 0.4676], ["N", 0.1667, 0.1667, 0.4676], ["N", 0.3333, 0.5, 0.4676], ["N", 0.5, 0.8333, 0.4676], ["N", 0.5, 0.3333, 0.4676], ["N", 0.6667, 0.6667, 0.4676], ["N", 0.8333, 1.0, 0.4676], ["N", 0.6667, 0.1667, 0.4676], ["N", 0.8333, 0.5, 0.4676], ["N", 0.0, 0.8333, 0.4676], ["N", 1.0, 0.3333, 0.4676], ["Ga", 0.1667, 0.6667, 0.4264], ["Ga", 0.3333, 1.0, 0.4264], ["Ga", 0.1667, 0.1667, 0.4264], ["Ga", 0.3333, 0.5, 0.4264], ["Ga", 0.5, 0.8333, 0.4264], ["Ga", 0.5, 0.3333, 0.4264], ["Ga", 0.6667, 0.6667, 0.4264], ["Ga", 0.8333, 1.0, 0.4264], ["Ga", 0.6667, 0.1667, 0.4264], ["Ga", 0.8333, 0.5, 0.4264], ["Ga", 0.0, 0.8333, 0.4264], ["Ga", 1.0, 0.3333, 0.4264], ["N", 0.0, 0.5, 0.4129], ["N", 0.1667, 0.8333, 0.4129], ["N", 0.0, 0.0, 0.4129], ["N", 0.1667, 0.3333, 0.4129], ["N", 0.3333, 0.6667, 0.4129], ["N", 0.3333, 0.1667, 0.4129], ["N", 0.5, 0.5, 0.4129], ["N", 0.6667, 0.8333, 0.4129], ["N", 0.5, 0.0, 0.4129], ["N", 0.6667, 0.3333, 0.4129], ["N", 0.8333, 0.6667, 0.4129], ["N", 0.8333, 0.1667, 0.4129], ["Ga", 0.0, 0.5, 0.3718], ["Ga", 0.1667, 0.8333, 0.3718], ["Ga", 0.0, 0.0, 0.3718], ["Ga", 0.1667, 0.3333, 0.3718], ["Ga", 0.3333, 0.6667, 0.3718], ["Ga", 0.3333, 0.1667, 0.3718], ["Ga", 0.5, 0.5, 0.3718], ["Ga", 0.6667, 0.8333, 0.3718], ["Ga", 0.5, 0.0, 0.3718], ["Ga", 0.6667, 0.3333, 0.3718], ["Ga", 0.8333, 0.6667, 0.3718], ["Ga", 0.8333, 0.1667, 0.3718], ["N", 0.1667, 0.6667, 0.3583], ["N", 0.3333, 1.0, 0.3583], ["N", 0.1667, 0.1667, 0.3583], ["N", 0.3333, 0.5, 0.3583], ["N", 0.5, 0.8333, 0.3583], ["N", 0.5, 0.3333, 0.3583], ["N", 0.6667, 0.6667, 0.3583], ["N", 0.8333, 1.0, 0.3583], ["N", 0.6667, 0.1667, 0.3583], ["N", 0.8333, 0.5, 0.3583], ["N", 0.0, 0.8333, 0.3583], ["N", 1.0, 0.3333, 0.3583], ["H", 0.3333, 1.0, 0.3368], ["H", 0.1667, 0.1667, 0.3368], ["H", 0.3333, 0.5, 0.3368], ["H", 0.5, 0.8333, 0.3368], ["H", 0.6667, 0.6667, 0.3368], ["H", 0.6667, 0.1667, 0.3368], ["H", 0.8333, 0.5, 0.3368], ["H", 0.0, 0.8333, 0.3368], ["H", 1.0, 0.3333, 0.3368], ["Ga", 0.0068, 0.512, 0.0019], ["Ga", 0.1851, 0.8411, 0.0024], ["Ga", 0.0114, 0.0079, 0.0037], ["Ga", 0.1748, 0.338, 0.9992], ["Ga", 0.3502, 0.6722, 0.0008], ["Ga", 0.3412, 0.1732, 0.0003], ["Ga", 0.5013, 0.5002, 0.9986], ["Ga", 0.6748, 0.8437, 0.9979], ["Ga", 0.5201, 0.0119, 0.0012], ["Ga", 0.6786, 0.3444, 0.9992], ["Ga", 0.8362, 0.6742, 0.0015], ["Ga", 0.8449, 0.1742, 0.0028], ["N", 0.1782, 0.6714, 0.0129], ["N", 0.3472, 0.0081, 0.013], ["N", 0.1768, 0.1739, 0.0154], ["N", 0.3377, 0.5024, 0.0139], ["N", 0.5117, 0.8411, 0.0149], ["N", 0.5108, 0.3385, 0.0131], ["N", 0.6675, 0.6729, 0.012], ["N", 0.8398, 0.004, 0.0147], ["N", 0.6809, 0.1809, 0.0139], ["N", 0.8422, 0.5106, 0.0143], ["N", 0.0121, 0.8367, 0.0126], ["N", 0.0095, 0.3456, 0.0126], ["Ga", 0.1687, 0.6669, 0.0552], ["Ga", 0.3359, 0.0023, 0.0549], ["Ga", 0.1687, 0.1685, 0.0555], ["Ga", 0.3339, 0.4998, 0.0546], ["Ga", 0.5021, 0.8342, 0.0551], ["Ga", 0.5017, 0.3345, 0.0543], ["Ga", 0.6651, 0.6675, 0.054], ["Ga", 0.8325, 0.9992, 0.0553], ["Ga", 0.6682, 0.1689, 0.055], ["Ga", 0.8336, 0.5005, 0.0553], ["Ga", 0.0012, 0.8334, 0.0551], ["Ga", 0.0021, 0.3348, 0.0548], ["N", 0.0, 0.5, 0.0681], ["N", 0.1667, 0.8333, 0.0681], ["N", 0.0, 0.0, 0.0681], ["N", 0.1667, 0.3333, 0.0681], ["N", 0.3333, 0.6667, 0.0681], ["N", 0.3333, 0.1667, 0.0681], ["N", 0.5, 0.5, 0.0681], ["N", 0.6667, 0.8333, 0.0681], ["N", 0.5, 0.0, 0.0681], ["N", 0.6667, 0.3333, 0.0681], ["N", 0.8333, 0.6667, 0.0681], ["N", 0.8333, 0.1667, 0.0681], ["Ga", 0.0, 0.5, 0.1093], ["Ga", 0.1667, 0.8333, 0.1093], ["Ga", 0.0, 0.0, 0.1093], ["Ga", 0.1667, 0.3333, 0.1093], ["Ga", 0.3333, 0.6667, 0.1093], ["Ga", 0.3333, 0.1667, 0.1093], ["Ga", 0.5, 0.5, 0.1093], ["Ga", 0.6667, 0.8333, 0.1093], ["Ga", 0.5, 0.0, 0.1093], ["Ga", 0.6667, 0.3333, 0.1093], ["Ga", 0.8333, 0.6667, 0.1093], ["Ga", 0.8333, 0.1667, 0.1093], ["N", 0.1667, 0.6667, 0.1228], ["N", 0.3333, 1.0, 0.1228], ["N", 0.1667, 0.1667, 0.1228], ["N", 0.3333, 0.5, 0.1228], ["N", 0.5, 0.8333, 0.1228], ["N", 0.5, 0.3333, 0.1228], ["N", 0.6667, 0.6667, 0.1228], ["N", 0.8333, 1.0, 0.1228], ["N", 0.6667, 0.1667, 0.1228], ["N", 0.8333, 0.5, 0.1228], ["N", 0.0, 0.8333, 0.1228], ["N", 1.0, 0.3333, 0.1228], ["Ga", 0.1667, 0.6667, 0.1639], ["Ga", 0.3333, 1.0, 0.1639], ["Ga", 0.1667, 0.1667, 0.1639], ["Ga", 0.3333, 0.5, 0.1639], ["Ga", 0.5, 0.8333, 0.1639], ["Ga", 0.5, 0.3333, 0.1639], ["Ga", 0.6667, 0.6667, 0.1639], ["Ga", 0.8333, 1.0, 0.1639], ["Ga", 0.6667, 0.1667, 0.1639], ["Ga", 0.8333, 0.5, 0.1639], ["Ga", 0.0, 0.8333, 0.1639], ["Ga", 1.0, 0.3333, 0.1639], ["N", 0.0, 0.5, 0.1774], ["N", 0.1667, 0.8333, 0.1774], ["N", 0.0, 0.0, 0.1774], ["N", 0.1667, 0.3333, 0.1774], ["N", 0.3333, 0.6667, 0.1774], ["N", 0.3333, 0.1667, 0.1774], ["N", 0.5, 0.5, 0.1774], ["N", 0.6667, 0.8333, 0.1774], ["N", 0.5, 0.0, 0.1774], ["N", 0.6667, 0.3333, 0.1774], ["N", 0.8333, 0.6667, 0.1774], ["N", 0.8333, 0.1667, 0.1774], ["Ga", 0.0, 0.5, 0.2186], ["Ga", 0.1667, 0.8333, 0.2186], ["Ga", 0.0, 0.0, 0.2186], ["Ga", 0.1667, 0.3333, 0.2186], ["Ga", 0.3333, 0.6667, 0.2186], ["Ga", 0.3333, 0.1667, 0.2186], ["Ga", 0.5, 0.5, 0.2186], ["Ga", 0.6667, 0.8333, 0.2186], ["Ga", 0.5, 0.0, 0.2186], ["Ga", 0.6667, 0.3333, 0.2186], ["Ga", 0.8333, 0.6667, 0.2186], ["Ga", 0.8333, 0.1667, 0.2186], ["N", 0.1667, 0.6667, 0.2321], ["N", 0.3333, 1.0, 0.2321], ["N", 0.1667, 0.1667, 0.2321], ["N", 0.3333, 0.5, 0.2321], ["N", 0.5, 0.8333, 0.2321], ["N", 0.5, 0.3333, 0.2321], ["N", 0.6667, 0.6667, 0.2321], ["N", 0.8333, 1.0, 0.2321], ["N", 0.6667, 0.1667, 0.2321], ["N", 0.8333, 0.5, 0.2321], ["N", 0.0, 0.8333, 0.2321], ["N", 1.0, 0.3333, 0.2321], ["H", 0.3333, 1.0, 0.2535], ["H", 0.1667, 0.1667, 0.2535], ["H", 0.3333, 0.5, 0.2535], ["H", 0.5, 0.8333, 0.2535], ["H", 0.6667, 0.6667, 0.2535], ["H", 0.6667, 0.1667, 0.2535], ["H", 0.8333, 0.5, 0.2535], ["H", 0.0, 0.8333, 0.2535], ["H", 1.0, 0.3333, 0.2535], ["O", 0.3422, 0.0958, 0.7868], ["Si", 0.5593, 0.014, 0.897], ["Y", 0.1336, 0.4978, 0.6524], ["O", 0.7579, 0.9928, 0.761], ["O", 0.0094, 0.3138, 0.8894], ["O", 0.5672, 0.1019, 0.7757], ["O", 0.5159, 0.6073, 0.6696], ["Si", 0.3239, 0.3188, 0.9478], ["O", 0.2525, 0.2843, 0.7035], ["O", 0.0008, 0.5917, 0.9582], ["O", 0.2212, 0.7833, 0.7161], ["O", 0.4514, 0.8716, 0.9167], ["O", 0.733, 0.7786, 0.7986], ["N", 0.2544, 0.3693, 0.8594], ["O", 0.2714, 0.4727, 0.7514], ["N", 0.7774, 0.3751, 0.7901], ["Y", 0.9934, 0.9596, 0.8527], ["Si", 0.2914, 0.2627, 0.8799], ["O", 0.8217, 0.558, 0.9143], ["Si", 0.4766, 0.7188, 0.6521], ["O", 0.6661, 0.3077, 0.629], ["Si", 0.5928, 0.6234, 0.7949], ["Si", 0.1239, 0.6774, 0.7738], ["O", 0.4952, 0.3484, 0.6677], ["O", 0.3261, 0.3083, 0.8071], ["N", 0.1619, 0.5667, 0.8584], ["O", 0.4667, 0.9874, 0.6276], ["Si", 0.6426, 0.3403, 0.6603], ["O", 0.2591, 0.5331, 0.8078], ["Si", 0.5181, 0.2014, 0.8622], ["O", 0.0032, 0.0255, 0.6283], ["O", 0.9814, 0.5224, 0.6291], ["O", 0.1294, 0.819, 0.7637], ["O", 0.3767, 0.0128, 0.7376], ["Si", 0.4067, 0.9151, 0.8497], ["Si", 0.7274, 0.2043, 0.7841], ["O", 0.1541, 0.6865, 0.6692], ["O", 0.0941, 0.6459, 0.8084], ["Si", 0.8491, 0.418, 0.7572], ["O", 0.3578, 0.7919, 0.8268], ["O", 0.626, 0.523, 0.7762], ["N", 0.8268, 0.2497, 0.7522], ["Si", 0.8538, 0.6393, 0.8827], ["O", 0.2643, 0.8307, 0.9591], ["O", 0.1181, 0.4072, 0.6947], ["O", 0.8656, 0.1602, 0.9627], ["Si", 0.394, 0.3931, 0.8357], ["N", 0.4313, 0.7813, 0.6804], ["O", 0.0779, 0.8397, 0.9309], ["Si", 0.2357, 0.1459, 0.7971], ["O", 0.8443, 0.7287, 0.6249], ["O", 0.1815, 0.0894, 0.8796], ["O", 0.5455, 0.9387, 0.8666], ["N", 0.7252, 0.0773, 0.9119], ["Si", 0.814, 0.1092, 0.7352], ["O", 0.8372, 0.1433, 0.6324], ["Si", 0.4538, 0.1346, 0.762], ["O", 0.0098, 0.0189, 0.9656], ["O", 0.6803, 0.2736, 0.8551], ["Si", 0.8794, 0.1445, 0.8296], ["O", 0.3417, 0.6307, 0.6305], ["Si", 0.8281, 0.5366, 0.9475], ["Y", 0.2896, 0.0614, 0.9171], ["Si", 0.5752, 0.5124, 0.6557], ["O", 0.9943, 0.1461, 0.7278], ["O", 0.0018, 0.152, 0.6741], ["O", 0.8543, 0.7854, 0.8879], ["Si", 0.0641, 0.0474, 0.7445], ["O", 0.935, 0.9182, 0.7611], ["O", 0.7168, 0.8885, 0.9577], ["Si", 0.0939, 0.2514, 0.6996], ["O", 0.7291, 0.52, 0.6642], ["O", 0.7749, 0.5555, 0.856], ["N", 0.495, 0.2769, 0.7434], ["O", 0.3337, 0.1356, 0.6286], ["Si", 0.3274, 0.9938, 0.6393], ["O", 0.4302, 0.0643, 0.8405], ["Si", 0.2931, 0.811, 0.6847], ["O", 0.2794, 0.7022, 0.7693], ["Y", 0.8815, 0.8567, 0.9312], ["O", 0.7349, 0.0548, 0.7062], ["O", 0.1674, 0.6591, 0.9143], ["N", 0.3223, 0.2822, 0.9144], ["Y", 0.373, 0.5217, 0.7126], ["O", 0.6367, 0.2293, 0.682], ["O", 0.5432, 0.5113, 0.6238], ["Si", 0.8926, 0.1418, 0.8932], ["O", 0.3294, 0.1772, 0.9618], ["Si", 0.714, 0.0336, 0.9469], ["O", 0.1783, 0.86, 0.6272], ["O", 0.2764, 0.8455, 0.873], ["Si", 0.987, 0.1508, 0.6403], ["N", 0.9645, 0.0842, 0.918], ["O", 0.745, 0.1289, 0.8119], ["O", 0.9059, 0.0332, 0.8094], ["Si", 0.3224, 0.5836, 0.7758], ["O", 0.558, 0.5251, 0.7229], ["N", 0.1648, 0.3038, 0.9601], ["Si", 0.2081, 0.8992, 0.7346], ["O", 0.0112, 0.5418, 0.7571], ["O", 0.5205, 0.5472, 0.8252], ["Si", 0.1041, 0.3831, 0.8597], ["Si", 0.609, 0.4492, 0.745], ["O", 0.4013, 0.7031, 0.9635], ["O", 0.1141, 0.3061, 0.629], ["Si", 0.8268, 0.9282, 0.7827], ["Si", 0.2217, 0.6357, 0.8252], ["O", 0.49, 0.664, 0.7785], ["Y", 0.3766, 0.1736, 0.7025], ["O", 0.0178, 0.6908, 0.8764], ["N", 0.5588, 0.0028, 0.9629], ["N", 0.3438, 0.9793, 0.6746], ["Y", 0.62, 0.0306, 0.6677], ["O", 0.6123, 0.831, 0.6341], ["O", 0.7667, 0.4738, 0.7374], ["N", 0.439, 0.3029, 0.8597], ["O", 0.4536, 0.4557, 0.962], ["N", 0.4902, 0.1205, 0.8956], ["Si", 0.4266, 0.8468, 0.9498], ["Si", 0.1232, 0.7276, 0.9391], ["Y", 0.9712, 0.6959, 0.6507], ["O", 0.8122, 0.6624, 0.9624], ["N", 0.8699, 0.0671, 0.8614], ["O", 0.735, 0.3872, 0.9617], ["O", 0.142, 0.0408, 0.821], ["N", 0.1433, 0.9967, 0.7214], ["Si", 0.1596, 0.6863, 0.8804], ["Si", 0.0185, 0.157, 0.9493], ["O", 0.1541, 0.1551, 0.7692], ["Y", 0.8513, 0.4318, 0.8331], ["N", 0.9889, 0.3181, 0.8329]]}, "structure_after_r2scan": {"lattice_angstrom": [[9.567, 5.524, 0.0], [-9.567, 5.524, 0.0], [0.0, 0.0, 47.527]], "sites_fractional": [["Ga", 0.9883, 0.4968, 0.5906], ["Ga", 0.1632, 0.8316, 0.5885], ["Ga", 0.9946, 0.9911, 0.5902], ["Ga", 0.1578, 0.3245, 0.5897], ["Ga", 0.3302, 0.6597, 0.5907], ["Ga", 0.3283, 0.1595, 0.5906], ["Ga", 0.4984, 0.4951, 0.5874], ["Ga", 0.6573, 0.8261, 0.5941], ["Ga", 0.4936, 0.9951, 0.5893], ["Ga", 0.6604, 0.3284, 0.5909], ["Ga", 0.8262, 0.6685, 0.5889], ["Ga", 0.8263, 0.1595, 0.592], ["N", 0.1632, 0.6609, 0.5778], ["N", 0.33, 0.9961, 0.5751], ["N", 0.163, 0.1623, 0.5768], ["N", 0.3263, 0.4917, 0.5772], ["N", 0.4945, 0.8271, 0.5776], ["N", 0.4945, 0.3253, 0.5764], ["N", 0.6595, 0.668, 0.5758], ["N", 0.8241, 0.9915, 0.5782], ["N", 0.6636, 0.1618, 0.5775], ["N", 0.8241, 0.4974, 0.5768], ["N", 0.9989, 0.8317, 0.5752], ["N", 0.9915, 0.3295, 0.5775], ["Ga", 0.1665, 0.666, 0.5362], ["Ga", 0.3331, 0.9999, 0.5351], ["Ga", 0.1666, 0.166, 0.536], ["Ga", 0.332, 0.4988, 0.5358], ["Ga", 0.5001, 0.8324, 0.5363], ["Ga", 0.4994, 0.3314, 0.5357], ["Ga", 0.6665, 0.6685, 0.5355], ["Ga", 0.8313, 0.9982, 0.5368], ["Ga", 0.6669, 0.1662, 0.5363], ["Ga", 0.8319, 0.4997, 0.5359], ["Ga", 0.0003, 0.8339, 0.5351], ["Ga", 0.9983, 0.3326, 0.5362], ["N", 0.0, 0.5, 0.5222], ["N", 0.1667, 0.8333, 0.5222], ["N", 0.0, 0.0, 0.5222], ["N", 0.1667, 0.3333, 0.5222], ["N", 0.3333, 0.6667, 0.5222], ["N", 0.3333, 0.1667, 0.5222], ["N", 0.5, 0.5, 0.5222], ["N", 0.6667, 0.8333, 0.5222], ["N", 0.5, 0.0, 0.5222], ["N", 0.6667, 0.3333, 0.5222], ["N", 0.8333, 0.6667, 0.5222], ["N", 0.8333, 0.1667, 0.5222], ["Ga", 0.0, 0.5, 0.4811], ["Ga", 0.1667, 0.8333, 0.4811], ["Ga", 0.0, 0.0, 0.4811], ["Ga", 0.1667, 0.3333, 0.4811], ["Ga", 0.3333, 0.6667, 0.4811], ["Ga", 0.3333, 0.1667, 0.4811], ["Ga", 0.5, 0.5, 0.4811], ["Ga", 0.6667, 0.8333, 0.4811], ["Ga", 0.5, 0.0, 0.4811], ["Ga", 0.6667, 0.3333, 0.4811], ["Ga", 0.8333, 0.6667, 0.4811], ["Ga", 0.8333, 0.1667, 0.4811], ["N", 0.1667, 0.6667, 0.4676], ["N", 0.3333, 1.0, 0.4676], ["N", 0.1667, 0.1667, 0.4676], ["N", 0.3333, 0.5, 0.4676], ["N", 0.5, 0.8333, 0.4676], ["N", 0.5, 0.3333, 0.4676], ["N", 0.6667, 0.6667, 0.4676], ["N", 0.8333, 1.0, 0.4676], ["N", 0.6667, 0.1667, 0.4676], ["N", 0.8333, 0.5, 0.4676], ["N", 0.0, 0.8333, 0.4676], ["N", 1.0, 0.3333, 0.4676], ["Ga", 0.1667, 0.6667, 0.4264], ["Ga", 0.3333, 1.0, 0.4264], ["Ga", 0.1667, 0.1667, 0.4264], ["Ga", 0.3333, 0.5, 0.4264], ["Ga", 0.5, 0.8333, 0.4264], ["Ga", 0.5, 0.3333, 0.4264], ["Ga", 0.6667, 0.6667, 0.4264], ["Ga", 0.8333, 1.0, 0.4264], ["Ga", 0.6667, 0.1667, 0.4264], ["Ga", 0.8333, 0.5, 0.4264], ["Ga", 0.0, 0.8333, 0.4264], ["Ga", 1.0, 0.3333, 0.4264], ["N", 0.0, 0.5, 0.4129], ["N", 0.1667, 0.8333, 0.4129], ["N", 0.0, 0.0, 0.4129], ["N", 0.1667, 0.3333, 0.4129], ["N", 0.3333, 0.6667, 0.4129], ["N", 0.3333, 0.1667, 0.4129], ["N", 0.5, 0.5, 0.4129], ["N", 0.6667, 0.8333, 0.4129], ["N", 0.5, 0.0, 0.4129], ["N", 0.6667, 0.3333, 0.4129], ["N", 0.8333, 0.6667, 0.4129], ["N", 0.8333, 0.1667, 0.4129], ["Ga", 0.0, 0.5, 0.3718], ["Ga", 0.1667, 0.8333, 0.3718], ["Ga", 0.0, 0.0, 0.3718], ["Ga", 0.1667, 0.3333, 0.3718], ["Ga", 0.3333, 0.6667, 0.3718], ["Ga", 0.3333, 0.1667, 0.3718], ["Ga", 0.5, 0.5, 0.3718], ["Ga", 0.6667, 0.8333, 0.3718], ["Ga", 0.5, 0.0, 0.3718], ["Ga", 0.6667, 0.3333, 0.3718], ["Ga", 0.8333, 0.6667, 0.3718], ["Ga", 0.8333, 0.1667, 0.3718], ["N", 0.1667, 0.6667, 0.3583], ["N", 0.3333, 1.0, 0.3583], ["N", 0.1667, 0.1667, 0.3583], ["N", 0.3333, 0.5, 0.3583], ["N", 0.5, 0.8333, 0.3583], ["N", 0.5, 0.3333, 0.3583], ["N", 0.6667, 0.6667, 0.3583], ["N", 0.8333, 1.0, 0.3583], ["N", 0.6667, 0.1667, 0.3583], ["N", 0.8333, 0.5, 0.3583], ["N", 0.0, 0.8333, 0.3583], ["N", 1.0, 0.3333, 0.3583], ["H", 0.3333, 1.0, 0.3368], ["H", 0.1667, 0.1667, 0.3368], ["H", 0.3333, 0.5, 0.3368], ["H", 0.5, 0.8333, 0.3368], ["H", 0.6667, 0.6667, 0.3368], ["H", 0.6667, 0.1667, 0.3368], ["H", 0.8333, 0.5, 0.3368], ["H", 0.0, 0.8333, 0.3368], ["H", 1.0, 0.3333, 0.3368], ["Ga", 0.0037, 0.5114, 0.0011], ["Ga", 0.1823, 0.84, 0.0012], ["Ga", 0.0088, 0.007, 0.0031], ["Ga", 0.1711, 0.3363, 0.9986], ["Ga", 0.3464, 0.6705, 0.0007], ["Ga", 0.3381, 0.1717, 1.0], ["Ga", 0.4975, 0.4979, 0.998], ["Ga", 0.6722, 0.8424, 0.9978], ["Ga", 0.5162, 0.01, 0.001], ["Ga", 0.6752, 0.3427, 0.9991], ["Ga", 0.8332, 0.6728, 0.0011], ["Ga", 0.8416, 0.1727, 0.0022], ["N", 0.175, 0.6706, 0.0129], ["N", 0.344, 0.0065, 0.013], ["N", 0.174, 0.1726, 0.0153], ["N", 0.3347, 0.501, 0.0137], ["N", 0.5091, 0.8394, 0.0148], ["N", 0.5078, 0.3371, 0.0132], ["N", 0.6644, 0.6711, 0.012], ["N", 0.8375, 0.0034, 0.0147], ["N", 0.678, 0.1792, 0.0138], ["N", 0.8395, 0.5096, 0.0142], ["N", 0.0094, 0.8357, 0.0125], ["N", 0.0062, 0.3442, 0.0125], ["Ga", 0.1682, 0.6669, 0.0548], ["Ga", 0.3352, 0.0018, 0.0546], ["Ga", 0.1683, 0.1682, 0.0552], ["Ga", 0.3334, 0.4995, 0.0543], ["Ga", 0.5018, 0.834, 0.0549], ["Ga", 0.5011, 0.3342, 0.0541], ["Ga", 0.6646, 0.6672, 0.0538], ["Ga", 0.8323, 0.9992, 0.0551], ["Ga", 0.6679, 0.1687, 0.0548], ["Ga", 0.8334, 0.5005, 0.055], ["Ga", 0.0011, 0.8333, 0.0546], ["Ga", 0.0017, 0.3349, 0.0545], ["N", 0.0, 0.5, 0.0681], ["N", 0.1667, 0.8333, 0.0681], ["N", 0.0, 0.0, 0.0681], ["N", 0.1667, 0.3333, 0.0681], ["N", 0.3333, 0.6667, 0.0681], ["N", 0.3333, 0.1667, 0.0681], ["N", 0.5, 0.5, 0.0681], ["N", 0.6667, 0.8333, 0.0681], ["N", 0.5, 0.0, 0.0681], ["N", 0.6667, 0.3333, 0.0681], ["N", 0.8333, 0.6667, 0.0681], ["N", 0.8333, 0.1667, 0.0681], ["Ga", 0.0, 0.5, 0.1093], ["Ga", 0.1667, 0.8333, 0.1093], ["Ga", 0.0, 0.0, 0.1093], ["Ga", 0.1667, 0.3333, 0.1093], ["Ga", 0.3333, 0.6667, 0.1093], ["Ga", 0.3333, 0.1667, 0.1093], ["Ga", 0.5, 0.5, 0.1093], ["Ga", 0.6667, 0.8333, 0.1093], ["Ga", 0.5, 0.0, 0.1093], ["Ga", 0.6667, 0.3333, 0.1093], ["Ga", 0.8333, 0.6667, 0.1093], ["Ga", 0.8333, 0.1667, 0.1093], ["N", 0.1667, 0.6667, 0.1228], ["N", 0.3333, 1.0, 0.1228], ["N", 0.1667, 0.1667, 0.1228], ["N", 0.3333, 0.5, 0.1228], ["N", 0.5, 0.8333, 0.1228], ["N", 0.5, 0.3333, 0.1228], ["N", 0.6667, 0.6667, 0.1228], ["N", 0.8333, 1.0, 0.1228], ["N", 0.6667, 0.1667, 0.1228], ["N", 0.8333, 0.5, 0.1228], ["N", 0.0, 0.8333, 0.1228], ["N", 1.0, 0.3333, 0.1228], ["Ga", 0.1667, 0.6667, 0.1639], ["Ga", 0.3333, 1.0, 0.1639], ["Ga", 0.1667, 0.1667, 0.1639], ["Ga", 0.3333, 0.5, 0.1639], ["Ga", 0.5, 0.8333, 0.1639], ["Ga", 0.5, 0.3333, 0.1639], ["Ga", 0.6667, 0.6667, 0.1639], ["Ga", 0.8333, 1.0, 0.1639], ["Ga", 0.6667, 0.1667, 0.1639], ["Ga", 0.8333, 0.5, 0.1639], ["Ga", 0.0, 0.8333, 0.1639], ["Ga", 1.0, 0.3333, 0.1639], ["N", 0.0, 0.5, 0.1774], ["N", 0.1667, 0.8333, 0.1774], ["N", 0.0, 0.0, 0.1774], ["N", 0.1667, 0.3333, 0.1774], ["N", 0.3333, 0.6667, 0.1774], ["N", 0.3333, 0.1667, 0.1774], ["N", 0.5, 0.5, 0.1774], ["N", 0.6667, 0.8333, 0.1774], ["N", 0.5, 0.0, 0.1774], ["N", 0.6667, 0.3333, 0.1774], ["N", 0.8333, 0.6667, 0.1774], ["N", 0.8333, 0.1667, 0.1774], ["Ga", 0.0, 0.5, 0.2186], ["Ga", 0.1667, 0.8333, 0.2186], ["Ga", 0.0, 0.0, 0.2186], ["Ga", 0.1667, 0.3333, 0.2186], ["Ga", 0.3333, 0.6667, 0.2186], ["Ga", 0.3333, 0.1667, 0.2186], ["Ga", 0.5, 0.5, 0.2186], ["Ga", 0.6667, 0.8333, 0.2186], ["Ga", 0.5, 0.0, 0.2186], ["Ga", 0.6667, 0.3333, 0.2186], ["Ga", 0.8333, 0.6667, 0.2186], ["Ga", 0.8333, 0.1667, 0.2186], ["N", 0.1667, 0.6667, 0.2321], ["N", 0.3333, 1.0, 0.2321], ["N", 0.1667, 0.1667, 0.2321], ["N", 0.3333, 0.5, 0.2321], ["N", 0.5, 0.8333, 0.2321], ["N", 0.5, 0.3333, 0.2321], ["N", 0.6667, 0.6667, 0.2321], ["N", 0.8333, 1.0, 0.2321], ["N", 0.6667, 0.1667, 0.2321], ["N", 0.8333, 0.5, 0.2321], ["N", 0.0, 0.8333, 0.2321], ["N", 1.0, 0.3333, 0.2321], ["H", 0.3333, 1.0, 0.2535], ["H", 0.1667, 0.1667, 0.2535], ["H", 0.3333, 0.5, 0.2535], ["H", 0.5, 0.8333, 0.2535], ["H", 0.6667, 0.6667, 0.2535], ["H", 0.6667, 0.1667, 0.2535], ["H", 0.8333, 0.5, 0.2535], ["H", 0.0, 0.8333, 0.2535], ["H", 1.0, 0.3333, 0.2535], ["O", 0.3268, 0.0805, 0.7862], ["Si", 0.5474, 0.0081, 0.8969], ["Y", 0.129, 0.4884, 0.6538], ["O", 0.75, 0.9768, 0.7609], ["O", 0.9974, 0.3064, 0.8893], ["O", 0.5571, 0.0873, 0.777], ["O", 0.5032, 0.5947, 0.6698], ["Si", 0.3162, 0.3131, 0.9475], ["O", 0.2468, 0.2751, 0.7038], ["O", 0.9911, 0.5886, 0.9584], ["O", 0.2123, 0.7743, 0.716], ["O", 0.4373, 0.8668, 0.9169], ["O", 0.7279, 0.7675, 0.7989], ["N", 0.243, 0.3591, 0.859], ["O", 0.2674, 0.4582, 0.7528], ["N", 0.7678, 0.3638, 0.7904], ["Y", 0.9865, 0.9536, 0.8524], ["Si", 0.2818, 0.2552, 0.8797], ["O", 0.811, 0.5507, 0.9142], ["Si", 0.4698, 0.7101, 0.6523], ["O", 0.6605, 0.3006, 0.6288], ["Si", 0.586, 0.614, 0.7953], ["Si", 0.1147, 0.6614, 0.7734], ["O", 0.4843, 0.335, 0.6668], ["O", 0.3249, 0.3029, 0.8067], ["N", 0.1544, 0.5588, 0.8587], ["O", 0.4617, 0.9804, 0.6277], ["Si", 0.6335, 0.3301, 0.6602], ["O", 0.2557, 0.5266, 0.8087], ["Si", 0.508, 0.1946, 0.8623], ["O", 0.0018, 0.0218, 0.6279], ["O", 0.9791, 0.5135, 0.6292], ["O", 0.1198, 0.8033, 0.764], ["O", 0.3713, 0.9996, 0.7381], ["Si", 0.3935, 0.9079, 0.8498], ["Si", 0.7172, 0.1932, 0.785], ["O", 0.1505, 0.6793, 0.6689], ["O", 0.0837, 0.6302, 0.8079], ["Si", 0.8407, 0.4046, 0.7577], ["O", 0.3438, 0.7857, 0.8266], ["O", 0.6181, 0.5146, 0.7759], ["N", 0.8163, 0.2356, 0.753], ["Si", 0.8414, 0.6302, 0.8822], ["O", 0.252, 0.8285, 0.9593], ["O", 0.1111, 0.3969, 0.6957], ["O", 0.857, 0.1562, 0.9625], ["Si", 0.3854, 0.3858, 0.8359], ["N", 0.4256, 0.7747, 0.6802], ["O", 0.0655, 0.8326, 0.9301], ["Si", 0.2298, 0.1406, 0.7973], ["O", 0.8469, 0.7209, 0.6248], ["O", 0.1727, 0.0811, 0.8801], ["O", 0.5313, 0.9291, 0.8669], ["N", 0.7132, 0.0692, 0.9117], ["Si", 0.8065, 0.097, 0.7362], ["O", 0.8378, 0.1401, 0.6319], ["Si", 0.4454, 0.1206, 0.7629], ["O", 0.0014, 0.0136, 0.9651], ["O", 0.6701, 0.2639, 0.8552], ["Si", 0.871, 0.1364, 0.8298], ["O", 0.3352, 0.6229, 0.6305], ["Si", 0.8178, 0.532, 0.9474], ["Y", 0.2797, 0.0542, 0.917], ["Si", 0.5641, 0.5005, 0.6562], ["O", 0.9872, 0.1344, 0.7281], ["O", 0.9994, 0.1457, 0.6742], ["O", 0.8462, 0.7782, 0.8876], ["Si", 0.0589, 0.039, 0.7458], ["O", 0.9308, 0.9081, 0.762], ["O", 0.7072, 0.8842, 0.9579], ["Si", 0.0876, 0.2414, 0.7007], ["O", 0.7189, 0.5094, 0.6643], ["O", 0.7601, 0.5469, 0.8557], ["N", 0.4896, 0.2638, 0.7443], ["O", 0.3288, 0.1269, 0.6283], ["Si", 0.3221, 0.9858, 0.6399], ["O", 0.4201, 0.0578, 0.8404], ["Si", 0.2872, 0.8033, 0.6851], ["O", 0.2704, 0.6869, 0.7685], ["Y", 0.868, 0.8498, 0.9303], ["O", 0.7312, 0.0449, 0.7066], ["O", 0.1571, 0.6535, 0.9146], ["N", 0.3131, 0.2759, 0.9143], ["Y", 0.368, 0.5107, 0.7143], ["O", 0.6324, 0.222, 0.6819], ["O", 0.5398, 0.5064, 0.624], ["Si", 0.8817, 0.1348, 0.8929], ["O", 0.3222, 0.1723, 0.9617], ["Si", 0.7048, 0.029, 0.9466], ["O", 0.1738, 0.8518, 0.6274], ["O", 0.2616, 0.8378, 0.8729], ["Si", 0.9862, 0.1464, 0.6405], ["N", 0.9534, 0.0776, 0.9179], ["O", 0.735, 0.1166, 0.8125], ["O", 0.8986, 0.0252, 0.8095], ["Si", 0.3167, 0.5725, 0.7766], ["O", 0.5517, 0.5076, 0.7219], ["N", 0.1568, 0.2985, 0.9597], ["Si", 0.2018, 0.8888, 0.7357], ["O", 0.0038, 0.5264, 0.7564], ["O", 0.5126, 0.5396, 0.8253], ["Si", 0.0934, 0.3741, 0.8595], ["Si", 0.6028, 0.4362, 0.7454], ["O", 0.3879, 0.6995, 0.9632], ["O", 0.1143, 0.3019, 0.629], ["Si", 0.8209, 0.9176, 0.7833], ["Si", 0.2124, 0.6265, 0.8255], ["O", 0.485, 0.6563, 0.7784], ["Y", 0.3694, 0.1638, 0.7042], ["O", 0.0034, 0.675, 0.876], ["N", 0.5493, 0.9996, 0.9626], ["N", 0.3395, 0.9718, 0.6749], ["Y", 0.6103, 0.0203, 0.6695], ["O", 0.6059, 0.8201, 0.6339], ["O", 0.7603, 0.4618, 0.7375], ["N", 0.4291, 0.2952, 0.8597], ["O", 0.4462, 0.4508, 0.9618], ["N", 0.4781, 0.1135, 0.8953], ["Si", 0.4153, 0.8445, 0.9499], ["Si", 0.112, 0.7227, 0.9389], ["Y", 0.9617, 0.6806, 0.652], ["O", 0.8027, 0.6585, 0.9622], ["N", 0.8611, 0.0583, 0.8615], ["O", 0.725, 0.3828, 0.9616], ["O", 0.1359, 0.0382, 0.8215], ["N", 0.1408, 0.9906, 0.723], ["Si", 0.1484, 0.6771, 0.8804], ["Si", 0.0101, 0.1516, 0.9488], ["O", 0.1458, 0.1511, 0.7699], ["Y", 0.8404, 0.4218, 0.8334], ["N", 0.98, 0.3103, 0.8326]]}, "definitions": "The barrier for holes is the channel's valence edge less the insulator's, and that for electrons is the insulator's conduction edge less the channel's. By our own rule, the glass's valence edge passes over one filled level for every 20 anions, which in oxides usually puts it 0.2 to 0.7 eV under the highest, and with nitrogen can put it further. Its conduction edge passes over up to as many empty levels that are spread over fewer than ten atoms.", "run_times": ["r²SCAN and HSE06 on the channel's crystal (4 atoms): 11 s on 16 vCPUs (Intel Xeon).", "melt, quench and vibrations of the glass with PET-MAD, 6 runs (109 atoms): 800 to 2,280 s each on 4 vCPUs (AMD EPYC, Intel Xeon).", "r²SCAN relaxation of the glass in the DFT code, 6 runs (109 atoms): 178 to 402 s each on 16 vCPUs (AMD EPYC).", "levels of the glass in the DFT code, once with HSE06 and twice with dielectric-dependent PBE0, 6 runs (109 atoms): 219 to 388 s each on 16 vCPUs (AMD EPYC, Intel Xeon).", "melt and quench of the insulator on the channel with PET-MAD, 10 runs (299 atoms): 759 to 1,941 s each on 16 vCPUs (AMD EPYC, Intel Xeon).", "r²SCAN relaxation of the stack in the DFT code, 10 runs (389 atoms): 534 to 835 s each on 16 vCPUs (AMD EPYC)."]}